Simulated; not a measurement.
{"formula": "Mo2RhPt", "space_group": "Pmm2", "property": "electron–phonon coupling and superconductivity", "method": {"name": "Harmonic phonons and their coupling to the electrons by linear response in PBEsol, with spin–orbit coupling, and then the isotropic Eliashberg equations, with an assumed μ* of 0.13, the conventional value (arXiv:cond-mat/9604124), which we take at the phonons' root mean square energy", "program": "dft", "known_error": "In our tests on 11 heavy superconductors it gave 0.4 to 3.4 times the measured transition temperatures, and typically 0.8 times."}, "notes": ["The mesh of phonons stands for a supercell 13 Å wide. The electrons' smearing of 0.4 eV, with which the phonons were calculated, can hide a weak charge-density wave. For the sums over the Fermi surface, the phonons and their coupling were interpolated onto a much denser mesh.", "A transition temperature of zero means that none was found down to 0.1 K.", "It's in PBEsol since we don't run r²SCAN's linear response with spin–orbit coupling."], "caution": "Some of these results are doubtful; see the notes after them.", "values": {"electron_phonon_coupling_lambda": 0.32, "lambda_by_the_element_that_moves": {"Mo": 0.17, "Rh": 0.08, "Pt": 0.07}, "three_lowest_branches_share_of_lambda_percent": 21, "most_strongly_coupled_share_of_the_zone_that_gives_half_of_lambda_percent": 39, "superconducting_temperature_K": 0.0, "superconducting_temperature_at_other_mu_star_K": {"0.10": 0.19, "0.16": 0}, "superconducting_temperature_anisotropic_K": 0.0, "sommerfeld_coefficient_with_phonon_enhancement_mJ_per_K2_per_mol_of_formula_units": 6.7, "states_of_both_spins_at_fermi_level_per_eV_per_atom": 0.54, "plasma_energy_eV": 5.7, "root_mean_square_fermi_speed_1e6_m_per_s": 0.58, "coupling_weighted_logarithmic_mean_phonon_energy_meV": 22, "coupling_weighted_root_mean_square_phonon_energy_meV": 23, "lambda_times_mean_square_phonon_energy_meV2": 170, "phonon_energy_below_which_half_of_lambda_lies_meV": 23, "highest_phonon_energy_meV": 33}, "structure": {"cell": {"a": 2.73, "b": 4.437, "c": 4.882}, "sites": [["Mo", "1a", 0, 0, 0], ["Mo", "1b", 0, 0.5, 0.3326], ["Rh", "1c", 0.5, 0, 0.4944], ["Pt", "1d", 0.5, 0.5, 0.8314]], "relaxed_in": "r²SCAN", "starting_structure": "a calculated one from the Open Quantum Materials Database"}, "ground_state": {"method": "r²SCAN", "program": "dft", "energy_above_hull_meV_per_atom": 0, "magnetic_order": "none"}, "notes_on_the_results": {"notes": ["The values aren't for the structure given, but for the one to which it relaxes again in PBEsol without spin–orbit coupling, where its volume is 1.6% smaller.", "With an eighth of the points on the mesh for the Fermi surface, λ comes out within 1%. The full mesh's density of states is within 3% of the converged one. The phonons' own mesh wasn't refined. The phonons were calculated directly at none of the wavevectors that would double the primitive cell, so an instability there could be missed."]}, "run_times": {"this_property": ["PBEsol single point (4 atoms, 160 k-points): 7 s on 4 vCPUs (Intel Xeon).", "PBEsol relaxation (4 atoms, 600 k-points, 6 steps): 10 s on 4 vCPUs (Intel Xeon).", "PBEsol relaxation (4 atoms, 3,520 k-points, 5 steps): 12 s on 16 vCPUs (Intel Xeon).", "PBEsol+SOC DFPT electron–phonon coupling with its ground state, Boltzmann resistivity and Eliashberg equations (4 atoms, 1,215 k-points, 45-point q-mesh, 9,720-point fine k- and q-mesh): 28 min on 60 vCPUs (Intel Xeon).", "Together these used 28 vCPU-hours."]}}